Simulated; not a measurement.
{"formula": "PdSb2O4", "space_group": "P4/ncc", "property": "relaxed structure and formation energy", "method": {"name": "r²SCAN", "program": "dft", "known_error": "On oxides and halides in our tests, it missed measured formation enthalpies by 0.07 eV per atom and volumes by 1% on average. Its competing phases and elements may have used any of our builds. Put on one zero, their energies agreed within 0.13 meV per atom in nine of ten, but about one magnetic run in fifty ended in another state."}, "notes": ["A learned potential took the relaxation's first steps, and DFT finished it. No distortion of lower symmetry was looked for, except any that an order of spins or orbitals brings, so the crystal may be unstable against one.", "The values with spin–orbit coupling rest on a further run, with no atom moved. All the others leave it out.", "The hull is built from a list of measured and predicted phases of these elements, in the same method. Most of those were relaxed by a learned potential and then loosely by DFT, which in a few left the potential's cell as it was.", "In our tests the cohesive energies of 22 transition metals missed by 0.4 eV per atom on average, and a compound carries its elements' errors in proportion.", "The states at the Fermi level are averaged over about 0.1 eV.", "The formation energy is relative to fcc Pd (ferromagnetic in r²SCAN, unlike the real metal; the moments lower that metal by about 10 meV per Pd atom), rhombohedral Sb and O₂ molecules.", "Our list of phases has no other structure of this formula, so none was compared."], "values": {"formation_energy_eV_per_atom": -1.159, "energy_above_hull_meV_per_atom": 125, "cohesive_energy_eV_per_atom": 4.1, "band_gap_eV": 0.0, "states_at_fermi_level_per_eV_per_atom": 0.11, "unenhanced_sommerfeld_coefficient_mJ_per_K2_per_mol_of_atoms": 0.27, "density_g_per_cm3": 6.28, "volume_Å3_per_atom": 15.64, "magnetic_order": "none", "formation_energy_with_spin_orbit_eV_per_atom": -1.15, "band_gap_with_spin_orbit_eV": 0.0, "states_at_fermi_level_with_spin_orbit_per_eV_per_atom": 0.11, "dimensions_of_bonding": 3, "is_polar": false, "nearest_neighbours_Å": {"Sb–O": 2.01, "Pd–O": 2.03}, "neighbours": {"Pd": "4 O at 2.03 Å and 2 Pd at 2.79 Å [PdO₄ square]", "Sb": "4 O (2 at 2.01 and 2 at 2.19 Å) [SbO₄, all to one side, with angles of 74, 87, 98 and 151°]", "O": "2 Sb at 2.01 and 2.19 Å and 1 Pd at 2.03 Å"}, "shortest_distances_of_other_pairs_Å": {"Sb–Sb": 3.36, "Pd–Sb": 3.42}, "lowest_mixture_of_other_formulas": [{"formula": "SbO2", "space_group": "C2/c", "share_of_atoms": 0.857, "formation_energy_eV_per_atom": -1.499, "structure_is_from": "the Materials Project"}, {"formula": "Pd", "share_of_atoms": 0.143}], "energy_above_that_mixture_meV_per_atom": 125}, "structure": {"origin_choice": 2, "cell": {"a": 8.861, "c": 5.578}, "sites": [["Pd", "4c", 0.25, 0.25, 0.0701], ["Sb", "8f", 0.0745, 0.9255, 0.25], ["O", "16g", 0.0595, 0.1223, 0.0713]], "relaxed_in": "r²SCAN", "before_relaxation": {"source": "a calculated one from the Open Quantum Materials Database", "space_group": "P4/ncc", "origin_choice": 2, "cell": {"a": 8.748, "c": 5.576}, "sites": [["Pd", "4c", 0.25, 0.25, 0.0775], ["Sb", "8f", 0.0773, 0.9227, 0.25], ["O", "16g", 0.0506, 0.1286, 0.0825]]}}, "notes_on_the_results": {"notes": ["Through its 4 O, Pd shares corners with 8 Sb. Through its 4 O, Sb shares edges with 2 Sb, and corners with 4 Pd.", "The relaxed crystal is itself among the listed phases, one built by analogy with a form of Bi₂PdO₄.", "No lower state came from starting with parallel or opposed spins."]}, "run_times": {"relaxation_and_ground_state": ["The learned potential PET-MAD, first guess at the structure, which DFT may not use (28 atoms): 10 s on 4 vCPUs (AMD EPYC).", "r²SCAN single point, 3 runs (28 atoms): from 28 s (54 k-points, light settings) to 40 s (24 k-points, spin-polarised) on 4 vCPUs (Intel Xeon), summing to 98 s.", "r²SCAN single point, 8 runs: from 8 s (28 atoms, 54 k-points, spin-polarised, light settings) to 23 s (56 atoms, 36 k-points, spin-polarised, light settings) on 16 vCPUs (AMD EPYC), summing to 1.8 min.", "r²SCAN relaxation (28 atoms, 90 k-points, 6 steps): 30 s on 16 vCPUs (Intel Xeon).", "r²SCAN single point with band energies (28 atoms, 175 k-points, bands at 77 k-points): 21 s on 16 vCPUs (AMD EPYC).", "r²SCAN single point with density of states (28 atoms, 54 k-points, 432-point k-mesh for the density of states): 11 s on 16 vCPUs (AMD EPYC).", "r²SCAN+SOC single point with density of states (28 atoms, 54 k-points, 432-point k-mesh for the density of states): 45 s on 16 vCPUs (AMD EPYC).", "Together these used 65 vCPU-minutes."]}}